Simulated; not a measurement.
{"formula": "Y2Ti2O7", "space_group": "Fd-3m", "property": "effective masses", "method": {"name": "r²SCAN without spin–orbit coupling or phonons, as the bare bands' conductivity masses, averaged over each edge's carriers at 300 K", "program": "The DFT code and BoltzTraP2 26.3.1", "known_error": "In our tests against HSE06 with spin–orbit coupling, r²SCAN's mean masses were 8% off for the electrons of 12 semiconductors and 13% off for the holes of nine, which were mostly too light."}, "notes": ["The distance to the next band is the least at one k-point, among the states within 0.1 eV of the edge.", "The remaining notes are on the crystal's structure and ground state.", "A real form can lie above another if it is made at high pressure or temperature. DFT can also misrank two forms, as r²SCAN puts rutile above anatase, and hcp Co above bcc.", "In a wide-gap oxide of Ti, V, Nb, Ta, Mo or W, the gap in r²SCAN is typically 0 to 15% below the measured edge of absorption, by our tests."], "structure": {"origin_choice": 2, "cell": {"a": 10.095}, "sites": [["Y", "16c", 0, 0, 0], ["Ti", "16d", 0.5, 0.5, 0.5], ["O", "8a", 0.125, 0.125, 0.125], ["O", "48f", 0.4204, 0.125, 0.125]], "relaxed_in": "r²SCAN", "starting_structure": "a measured one from the Crystallography Open Database"}, "values": {"electron_mass_mₑ": 1.2, "electron_density_of_states_mass_mₑ": 1.7, "effective_density_of_conduction_states_at_300_K_per_cm3": 5.7e+19, "conduction_bottom_at": "Γ", "distance_to_the_next_conduction_band_eV": 0.0, "hole_mass_mₑ": 1.3, "hole_density_of_states_mass_mₑ": 5.2, "effective_density_of_valence_states_at_300_K_per_cm3": 3e+20, "valence_top_at": "X", "distance_to_the_next_valence_band_eV": 0.0}, "ground_state": {"method": "r²SCAN", "program": "dft", "energy_above_hull_meV_per_atom": 9, "magnetic_order": "none"}, "notes_on_the_results": {"notes": ["Two bands meet at the conduction bottom.", "Two bands meet at the valence top.", "The remaining notes are on the crystal's structure and ground state.", "The crystal lies 9 meV per atom above another structure of this formula, one built by analogy with a form of Nd₂Ti₂O₇, in space group P2_1."]}, "run_times": {"this_property": ["r²SCAN single point with band energies, 2 runs (22 atoms, 4×4×4 k-mesh): 6 s (bands at 1 k-point) and 9 s (bands at 16 k-points) on 4 vCPUs (AMD EPYC).", "r²SCAN single point with band energies, 5 runs (22 atoms, 4×4×4 k-mesh): from 7 s (bands at 88 k-points) to 52 s (bands at 320 k-points) on 16 vCPUs, summing to 2.0 min.", "BoltzTraP2, band interpolation and Boltzmann transport (22 atoms, 13 bands, 319 irreducible k-points): 13 s on 4 vCPUs (AMD EPYC).", "Together these used 35 vCPU-minutes."]}}